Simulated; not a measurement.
{"formula": "BaCuSF", "space_group": "P4/nmm", "property": "relaxed structure and ground state", "method": {"name": "AM05", "program": "VASP 6.6.1", "in_general": "The crystal is relaxed with density functional theory in VASP, a plane-wave PAW code, using AM05, a GGA functional, with spin. DFT starts from a learned potential's guess (PET-MAD or PET-OMat) where that lies near the starting structure, and from the starting structure too where the guess goes far. A few collinear magnetic orders are tried wherever a moment survives, and the relaxation keeps the starting symmetry unless such an order lowers it. All this is at 0 K, for perfectly ordered crystals, without zero-point energy, spin–orbit coupling, a Hubbard U or long-range dispersion forces. VASP gives the energies, forces and stresses, and our own optimiser moves the atoms and the cell, with the stress corrected for the finite cutoff."}, "values": {"volume_Å3_per_atom": 18.44, "density_g_per_cm3": 5.67, "band_gap_eV": 1.52, "least_direct_gap_eV": 1.52, "magnetic_order": "none"}, "structure": {"origin_choice": 2, "cell": {"a": 4.051, "c": 8.991}, "sites": [["Ba", "2c", 0.25, 0.25, 0.3193], ["Cu", "2a", 0.75, 0.25, 0], ["S", "2c", 0.25, 0.25, 0.8572], ["F", "2b", 0.75, 0.25, 0.5]], "relaxed_in": "AM05", "starting_structure": "a calculated one from the Materials Project", "before_relaxation": {"space_group": "P4/nmm", "origin_choice": 2, "cell": {"a": 4.13, "c": 9.106}, "sites": [["Ba", "2c", 0.25, 0.25, 0.3199], ["Cu", "2a", 0.75, 0.25, 0], ["S", "2c", 0.25, 0.25, 0.8565], ["F", "2b", 0.75, 0.25, 0.5]]}}, "notes_on_the_results": {"notes": ["Relaxed BaCuSF: space group P4/nmm, 8 atoms in the primitive cell, 18.44 Å³ per atom, 5.67 g/cm³", "Neighbours: Ba has 4 F at 2.60 Å and 4 S at 3.28 Å [BaF₄S₄ square antiprism]. Cu has 4 S at 2.40 Å and 4 Cu at 2.86 Å [CuS₄ tetrahedron, angles 107 to 115°]. S has 4 Cu at 2.40 Å and 4 Ba at 3.28 Å. F has 4 Ba at 2.60 Å. The shortest Ba–Cu distance is 3.51 Å.", "Elemental S couldn't be calculated in AM05, so there is no formation energy.", "Elemental F couldn't be calculated in AM05, so there is no formation energy.", "Magnetism: no moments survive from a start with parallel spins.", "Band gap (AM05): 1.52 eV, direct, at Γ."]}, "run_times": {"this_calculation": ["VASP, AM05 single point, 2 runs (8 atoms): 30 s (128 k-points) and 64 s (32 k-points, spin-polarised, light settings) on 16 vCPUs.", "The learned potential PET-OMat, finite-difference Hessian to precondition DFT's relaxation (8 atoms): 10 s on 4 vCPUs (AMD EPYC).", "VASP, AM05 relaxation (8 atoms, 32 k-points, 3 steps): 89 s on 16 vCPUs (AMD EPYC).", "VASP, AM05 single point with band energies (8 atoms, 64 k-points, bands at 66 k-points): 58 s on 16 vCPUs (Intel Xeon).", "Together these used 65 vCPU-minutes."]}}